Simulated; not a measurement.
{"series": "added S (1/4 for each (1×1) cell), on bare close-packed faces of the class: metal", "what_changes": "the material, and with it the slab's cell and thickness", "about": "These values are gathered from the members' own records, and the series may have further members that aren't given here. A pair of members is compared in the methods that have both. The methods disagree on it if two put it in opposite orders, each by more than any stated margin, and it's otherwise too close to tell if one is within that margin. Signs are counted likewise. A percentage is null where the mean size is within the margin. Agreement between methods doesn't show that they're right.", "quantities": [{"quantity": "the mean energy of 1/2 S₂(g) → S(surface), in eV", "methods_and_checks": [{"for": ["bare Ag(111), at 3.5 per nm²", "bare Al(111), at 3.6 per nm²", "bare Cu(111), at 4.6 per nm²", "bare Ir(111), at 3.9 per nm²", "bare Pd(111), at 3.8 per nm²", "bare Rh(111), at 4.0 per nm²", "bare Ru(0001), at 4.0 per nm²"], "about": "r²SCAN+rVV10, on the lowest structures that a search on learned potentials and DFT's relaxations found. A mean or a change counts from the starting surface. RPBE and rev-vdW-DF2 are single points on the r²SCAN+rVV10 structures and lattice, and of those only rev-vdW-DF2 has dispersion. The cell keeps the untreated lattice, so a modified layer can be strained. Energies have no zero-point, thermal or spin–orbit terms, and none is a barrier. Against measurements, r²SCAN+rVV10 overbound atoms on metals by a mean 12% of their bonds (28% for halogens), where RPBE erred by 5%, and its shifts of levels were off by 38%. Both missed our marks."}, {"for": ["bare Ni(111), at 4.8 per nm²"], "about": "r²SCAN+rVV10, on the lowest structures that a search on learned potentials and DFT's relaxations found. A mean or a change counts from the starting surface. The cell keeps the untreated lattice, so a modified layer can be strained. Energies have no zero-point, thermal or spin–orbit terms, and none is a barrier. Against measurements, r²SCAN+rVV10 overbound atoms on metals by a mean 12% of their bonds (28% for halogens), where RPBE erred by 5%, and its shifts of levels were off by 38%. Both missed our marks."}], "members": [{"member": "bare Ag(111), at 3.5 per nm²", "note": "The added atoms lie on the surface, and break none of its back bonds.", "r²SCAN+rVV10": -1.43, "RPBE": -0.72, "rev-vdW-DF2": -1.23}, {"member": "bare Al(111), at 3.6 per nm²", "note": "The added atoms lie on the surface, and break none of its back bonds.", "r²SCAN+rVV10": -2.76, "RPBE": -2.2, "rev-vdW-DF2": -2.6}, {"member": "bare Cu(111), at 4.6 per nm²", "note": "The added atoms lie on the surface, and break none of its back bonds.", "r²SCAN+rVV10": -2.28, "RPBE": -1.47, "rev-vdW-DF2": -1.98}, {"member": "bare Ir(111), at 3.9 per nm²", "note": "The added atoms lie on the surface, and break none of its back bonds.", "r²SCAN+rVV10": -3.27, "RPBE": -2.48, "rev-vdW-DF2": -3.03}, {"member": "bare Ni(111), at 4.8 per nm²", "note": "The added atoms lie on the surface, and break none of its back bonds. Its own record lists a doubt.", "r²SCAN+rVV10": -2.9, "RPBE": -2.21, "rev-vdW-DF2": -2.79}, {"member": "bare Pd(111), at 3.8 per nm²", "note": "The added atoms lie on the surface, and break none of its back bonds. Its own record lists a doubt.", "r²SCAN+rVV10": -2.6, "RPBE": -1.91, "rev-vdW-DF2": -2.53}, {"member": "bare Rh(111), at 4.0 per nm²", "note": "The added atoms lie on the surface, and break none of its back bonds. Its own record lists a doubt.", "r²SCAN+rVV10": -3.28, "RPBE": -2.52, "rev-vdW-DF2": -3.08}, {"member": "bare Ru(0001), at 4.0 per nm²", "note": "The added atoms lie on the surface, and break none of its back bonds.", "r²SCAN+rVV10": -3.67, "RPBE": -2.89, "rev-vdW-DF2": -3.45}], "agreement": {"margin": 0.03, "all methods": {"on_each_member's_sign": {"agree": 8, "disagree": 0}, "on_each_pair's_order": {"agree": 26, "disagree": 0, "too_close_to_tell": 2}}, "RPBE against r²SCAN+rVV10": {"on_each_member's_sign": {"agree": 8, "disagree": 0}, "on_each_pair's_order": {"agree": 26, "disagree": 0, "too_close_to_tell": 2}, "mean_difference": 0.724, "mean_absolute_difference_as_percent_of_the_mean_size": 26.1, "mean_absolute_difference_in_changes_between_members_as_percent_of_their_mean_size": 11.3}, "rev-vdW-DF2 against r²SCAN+rVV10": {"on_each_member's_sign": {"agree": 8, "disagree": 0}, "on_each_pair's_order": {"agree": 27, "disagree": 0, "too_close_to_tell": 1}, "mean_difference": 0.187, "mean_absolute_difference_as_percent_of_the_mean_size": 6.8, "mean_absolute_difference_in_changes_between_members_as_percent_of_their_mean_size": 10.7}}}, {"quantity": "the change of the work function, in eV", "methods_and_checks": [{"for": ["bare Ag(111), at 3.5 per nm²", "bare Al(111), at 3.6 per nm²", "bare Cu(111), at 4.6 per nm²", "bare Ir(111), at 3.9 per nm²", "bare Pd(111), at 3.8 per nm²", "bare Rh(111), at 4.0 per nm²", "bare Ru(0001), at 4.0 per nm²"], "about": "r²SCAN+rVV10, on the lowest structures that a search on learned potentials and DFT's relaxations found. A mean or a change counts from the starting surface. RPBE and rev-vdW-DF2 are single points on the r²SCAN+rVV10 structures and lattice, and of those only rev-vdW-DF2 has dispersion. The cell keeps the untreated lattice, so a modified layer can be strained. Energies have no zero-point, thermal or spin–orbit terms, and none is a barrier. Against measurements, r²SCAN+rVV10 overbound atoms on metals by a mean 12% of their bonds (28% for halogens), where RPBE erred by 5%, and its shifts of levels were off by 38%. Both missed our marks."}, {"for": ["bare Ni(111), at 4.8 per nm²"], "about": "r²SCAN+rVV10, on the lowest structures that a search on learned potentials and DFT's relaxations found. A mean or a change counts from the starting surface. The cell keeps the untreated lattice, so a modified layer can be strained. Energies have no zero-point, thermal or spin–orbit terms, and none is a barrier. Against measurements, r²SCAN+rVV10 overbound atoms on metals by a mean 12% of their bonds (28% for halogens), where RPBE erred by 5%, and its shifts of levels were off by 38%. Both missed our marks."}], "members": [{"member": "bare Ag(111), at 3.5 per nm²", "r²SCAN+rVV10": 1.22, "RPBE": 1.18, "rev-vdW-DF2": 1.01}, {"member": "bare Al(111), at 3.6 per nm²", "r²SCAN+rVV10": 0.38, "RPBE": 0.39, "rev-vdW-DF2": 0.41}, {"member": "bare Cu(111), at 4.6 per nm²", "r²SCAN+rVV10": 0.7, "RPBE": 0.71, "rev-vdW-DF2": 0.6}, {"member": "bare Ir(111), at 3.9 per nm²", "r²SCAN+rVV10": -0.41, "RPBE": -0.4, "rev-vdW-DF2": -0.5}, {"member": "bare Ni(111), at 4.8 per nm²", "note": "Its own record lists a doubt.", "r²SCAN+rVV10": 0.53, "RPBE": 0.29, "rev-vdW-DF2": 0.14}, {"member": "bare Pd(111), at 3.8 per nm²", "note": "Its own record lists a doubt.", "r²SCAN+rVV10": 0.15, "RPBE": 0.1, "rev-vdW-DF2": -0.06}, {"member": "bare Rh(111), at 4.0 per nm²", "note": "Its own record lists a doubt.", "r²SCAN+rVV10": 0.07, "RPBE": 0.05, "rev-vdW-DF2": -0.09}, {"member": "bare Ru(0001), at 4.0 per nm²", "r²SCAN+rVV10": 0.09, "RPBE": 0.13, "rev-vdW-DF2": 0.01}], "agreement": {"margin": 0.03, "RPBE against r²SCAN+rVV10": {"on_each_member's_sign": {"agree": 8, "disagree": 0}, "on_each_pair's_order": {"agree": 25, "disagree": 1, "too_close_to_tell": 2}, "mean_difference": -0.035, "mean_absolute_difference_as_percent_of_the_mean_size": 11.8, "mean_absolute_difference_in_changes_between_members_as_percent_of_their_mean_size": 15.1}, "rev-vdW-DF2 against r²SCAN+rVV10": {"on_each_member's_sign": {"agree": 5, "disagree": 2, "too_close_to_tell": 1}, "on_each_pair's_order": {"agree": 24, "disagree": 2, "too_close_to_tell": 2}, "mean_difference": -0.151, "mean_absolute_difference_as_percent_of_the_mean_size": 35.8, "mean_absolute_difference_in_changes_between_members_as_percent_of_their_mean_size": 24.9}}}]}